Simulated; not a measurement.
{"formula": "C4H8MnN2O6", "space_group": "C2/c", "property": "infrared spectrum", "method": {"name": "r²SCAN+U+rVV10 (U = 1.7 eV on Mn), from the harmonic vibrations at Γ and the Born charges, with those charges from Berry phases, and with the electronic permittivity in HSE06", "program": "dft", "known_error": "In our tests of r²SCAN on 200 measured infrared and Raman lines of 41 crystals, half of the frequencies were within 1.6% and nine in ten within 7%, soft ones worst, but no intensity was compared with a measurement; none of those tests was on a magnet."}, "notes": ["In our tests HSE06's electronic permittivity was 5% below the measured one in MnO, and 7 to 25% below PBEsol+U's in four oxides.", "By symmetry, the optical modes are 28Ag + 32Bg, seen in Raman spectra alone; and 30Au + 33Bu, seen in infrared spectra alone.", "Only a few kinds of bond are examined in naming a mode's motion, so it may also stretch others.", "The lines are at their harmonic, transverse frequencies. Stability away from Γ wasn't calculated. Intensities are areas, averaged over directions and for a mole of the formula as it's written. A relative one has the largest as 100, and is null where symmetry forbids the line. Brackets give the direction of the field that is absorbed. Only the main shares of the kinetic energy are given.", "Harmonic stretches of bonds to H lie several per cent above the real ones.", "The remaining notes are on the crystal's structure and ground state.", "In our tests on oxides of divalent Mn or Ni, the gap in r²SCAN with a U was mostly too narrow, by up to 1.8 eV.", "r²SCAN+U+rVV10 can choose the wrong magnetic order, or give one to a crystal that really has none."], "caution": "The crystal's structure or ground state is in some doubt; see the notes after the results.", "values": {"infrared_active_lines": 63, "strongest_line_cm-1": 3341, "its_intensity_km_per_mol": 2653, "total_intensity_km_per_mol": 13811, "highest_polar_longitudinal_frequency_cm-1": 3381, "lines": [{"frequency_cm-1": 48, "symmetry": "Bg", "relative_intensity": null, "raman_active": true, "kinetic_energy": "O 56%, C 27%", "motion": "shifts HCO₂ groups"}, {"frequency_cm-1": 61, "symmetry": "Ag", "relative_intensity": null, "raman_active": true, "kinetic_energy": "O 64%, C 25%", "motion": "shifts HCO₂ groups"}, {"frequency_cm-1": 67, "symmetry": "Bg", "relative_intensity": null, "raman_active": true, "kinetic_energy": "N 49%, C 33%", "motion": "shifts HC(NH₂)₂ groups"}, {"frequency_cm-1": 73, "symmetry": "Au (∥ b)", "relative_intensity": 0, "raman_active": false, "kinetic_energy": "O 52%, N 26%"}, {"frequency_cm-1": 82, "symmetry": "Bu (⊥ b)", "relative_intensity": 0, "raman_active": false, "kinetic_energy": "O 49%, C 20%, N 17%", "motion": "shifts HCO₂ groups"}, {"frequency_cm-1": 94, "symmetry": "Bu (⊥ b)", "relative_intensity": 0, "raman_active": false, "kinetic_energy": "N 49%, C 25%", "motion": "shifts HC(NH₂)₂ groups"}, {"frequency_cm-1": 96, "symmetry": "Au (∥ b)", "relative_intensity": 0, "raman_active": false, "kinetic_energy": "O 60%, Mn 39%", "motion": "turns HCO₂ groups"}, {"frequency_cm-1": 100, "symmetry": "Bg", "relative_intensity": null, "raman_active": true, "kinetic_energy": "N 43%, C 31%", "motion": "shifts HC(NH₂)₂ groups"}, {"frequency_cm-1": 106, "symmetry": "Bu (⊥ b)", "relative_intensity": 0, "raman_active": false, "kinetic_energy": "O 41%, C 22%, Mn 16%"}, {"frequency_cm-1": 112, "symmetry": "Ag", "relative_intensity": null, "raman_active": true, "kinetic_energy": "N 36%, C 31%, O 24%"}, {"frequency_cm-1": 119, "symmetry": "Bu (⊥ b)", "relative_intensity": 0, "raman_active": false, "kinetic_energy": "O 39%, C 25%, Mn 16%"}, {"frequency_cm-1": 120, "symmetry": "Ag", "relative_intensity": null, "raman_active": true, "kinetic_energy": "O 48%, N 33%"}, {"frequency_cm-1": 122, "symmetry": "Bg", "relative_intensity": null, "raman_active": true, "kinetic_energy": "O 84%", "motion": "turns HCO₂ groups"}, {"frequency_cm-1": 123, "symmetry": "Au (∥ b)", "relative_intensity": 0, "raman_active": false, "kinetic_energy": "N 55%", "motion": "turns HC(NH₂)₂ groups"}, {"frequency_cm-1": 123, "symmetry": "Bg", "relative_intensity": null, "raman_active": true, "kinetic_energy": "O 49%, C 32%", "motion": "shifts HCO₂ groups"}, {"frequency_cm-1": 126, "symmetry": "Ag", "relative_intensity": null, "raman_active": true, "kinetic_energy": "O 51%, N 42%"}, {"frequency_cm-1": 139, "symmetry": "Bu (⊥ b)", "relative_intensity": 2, "raman_active": false, "kinetic_energy": "O 63%"}, {"frequency_cm-1": 139, "symmetry": "Au (∥ b)", "relative_intensity": 0, "raman_active": false, "kinetic_energy": "O 54%, Mn 21%, C 17%", "motion": "shifts HCO₂ groups"}, {"frequency_cm-1": 142, "symmetry": "Au (∥ b)", "relative_intensity": 0, "raman_active": false, "kinetic_energy": "O 53%, C 19%, H 16%", "motion": "turns HCO₂ groups"}, {"frequency_cm-1": 145, "symmetry": "Bu (⊥ b)", "relative_intensity": 0, "raman_active": false, "kinetic_energy": "Mn 35%, O 26%, C 22%"}, {"frequency_cm-1": 157, "symmetry": "Ag", "relative_intensity": null, "raman_active": true, "kinetic_energy": "O 78%, C 19%", "motion": "shifts HCO₂ groups"}, {"frequency_cm-1": 160, "symmetry": "Bg", "relative_intensity": null, "raman_active": true, "kinetic_energy": "O 78%", "motion": "turns HCO₂ groups"}, {"frequency_cm-1": 168, "symmetry": "Bg", "relative_intensity": null, "raman_active": true, "kinetic_energy": "O 41%, C 24%, H 18%"}, {"frequency_cm-1": 176, "symmetry": "Bu (⊥ b)", "relative_intensity": 4, "raman_active": false, "kinetic_energy": "O 55%, H 15%", "motion": "turns HCO₂ groups"}, {"frequency_cm-1": 177, "symmetry": "Au (∥ b)", "relative_intensity": 0, "raman_active": false, "kinetic_energy": "O 53%, N 21%", "motion": "turns HCO₂ groups"}, {"frequency_cm-1": 182, "symmetry": "Bg", "relative_intensity": null, "raman_active": true, "kinetic_energy": "O 61%, H 17%, C 17%", "motion": "turns HCO₂ groups"}, {"frequency_cm-1": 185, "symmetry": "Au (∥ b)", "relative_intensity": 0, "raman_active": false, "kinetic_energy": "O 65%, C 21%", "motion": "shifts HCO₂ groups"}, {"frequency_cm-1": 187, "symmetry": "Ag", "relative_intensity": null, "raman_active": true, "kinetic_energy": "O 57%, C 18%", "motion": "turns HCO₂ groups"}, {"frequency_cm-1": 189, "symmetry": "Bu (⊥ b)", "relative_intensity": 0, "raman_active": false, "kinetic_energy": "O 37%, H 26%, C 25%", "motion": "turns HCO₂ groups"}, {"frequency_cm-1": 198, "symmetry": "Ag", "relative_intensity": null, "raman_active": true, "kinetic_energy": "O 48%, C 31%, H 18%", "motion": "shifts HCO₂ groups"}, {"frequency_cm-1": 207, "symmetry": "Au (∥ b)", "relative_intensity": 1, "raman_active": false, "kinetic_energy": "Mn 45%, O 16%, N 16%"}, {"frequency_cm-1": 208, "symmetry": "Bu (⊥ b)", "relative_intensity": 2, "raman_active": false, "kinetic_energy": "H 30%, C 22%, O 20%", "motion": "turns HCO₂ groups"}, {"frequency_cm-1": 210, "symmetry": "Bg", "relative_intensity": null, "raman_active": true, "kinetic_energy": "O 60%, C 31%", "motion": "shifts HCO₂ groups"}, {"frequency_cm-1": 213, "symmetry": "Bg", "relative_intensity": null, "raman_active": true, "kinetic_energy": "C 34%, H 27%, O 22%"}, {"frequency_cm-1": 224, "symmetry": "Ag", "relative_intensity": null, "raman_active": true, "kinetic_energy": "O 64%, C 24%", "motion": "shifts HCO₂ groups"}, {"frequency_cm-1": 229, "symmetry": "Au (∥ b)", "relative_intensity": 5, "raman_active": false, "kinetic_energy": "O 45%, Mn 26%, C 19%"}, {"frequency_cm-1": 233, "symmetry": "Bu (⊥ b)", "relative_intensity": 2, "raman_active": false, "kinetic_energy": "O 43%, Mn 39%"}, {"frequency_cm-1": 234, "symmetry": "Ag", "relative_intensity": null, "raman_active": true, "kinetic_energy": "O 80%", "motion": "turns HCO₂ groups"}, {"frequency_cm-1": 236, "symmetry": "Au (∥ b)", "relative_intensity": 0, "raman_active": false, "kinetic_energy": "O 47%, Mn 36%"}, {"frequency_cm-1": 256, "symmetry": "Bu (⊥ b)", "relative_intensity": 5, "raman_active": false, "kinetic_energy": "Mn 28%, O 27%, C 17%"}, {"frequency_cm-1": 258, "symmetry": "Au (∥ b)", "relative_intensity": 1, "raman_active": false, "kinetic_energy": "Mn 47%, O 31%"}, {"frequency_cm-1": 258, "symmetry": "Ag", "relative_intensity": null, "raman_active": true, "kinetic_energy": "O 80%", "motion": "turns HCO₂ groups"}, {"frequency_cm-1": 259, "symmetry": "Bg", "relative_intensity": null, "raman_active": true, "kinetic_energy": "O 37%, N 30%, C 17%"}, {"frequency_cm-1": 270, "symmetry": "Bu (⊥ b)", "relative_intensity": 0, "raman_active": false, "kinetic_energy": "O 36%, C 20%, N 19%"}, {"frequency_cm-1": 273, "symmetry": "Bg", "relative_intensity": null, "raman_active": true, "kinetic_energy": "O 70%", "motion": "turns HCO₂ groups"}, {"frequency_cm-1": 288, "symmetry": "Bu (⊥ b)", "relative_intensity": 0, "raman_active": false, "kinetic_energy": "H 32%, C 30%, O 16%", "motion": "turns HC(NH₂)₂ groups"}, {"frequency_cm-1": 298, "symmetry": "Bg", "relative_intensity": null, "raman_active": true, "kinetic_energy": "H 39%, C 33%", "motion": "turns HC(NH₂)₂ groups"}, {"frequency_cm-1": 298, "symmetry": "Bu (⊥ b)", "relative_intensity": 7, "raman_active": false, "kinetic_energy": "O 70%", "motion": "stretches Mn–O"}, {"frequency_cm-1": 315, "symmetry": "Bu (⊥ b)", "relative_intensity": 6, "raman_active": false, "kinetic_energy": "O 70%, Mn 26%", "motion": "stretches Mn–O"}, {"frequency_cm-1": 316, "symmetry": "Au (∥ b)", "relative_intensity": 4, "raman_active": false, "kinetic_energy": "O 68%, Mn 27%", "motion": "stretches Mn–O"}, {"frequency_cm-1": 344, "symmetry": "Bg", "relative_intensity": null, "raman_active": true, "kinetic_energy": "O 91%", "motion": "stretches Mn–O"}, {"frequency_cm-1": 608, "symmetry": "Ag", "relative_intensity": null, "raman_active": true, "kinetic_energy": "N 41%, H 37%, C 21%", "motion": "bends HC(NH₂)₂ groups"}, {"frequency_cm-1": 611, "symmetry": "Au (∥ b)", "relative_intensity": 2, "raman_active": false, "kinetic_energy": "N 41%, H 37%, C 20%", "motion": "bends HC(NH₂)₂ groups"}, {"frequency_cm-1": 758, "symmetry": "Au (∥ b)", "relative_intensity": 0, "raman_active": false, "kinetic_energy": "H 85%", "motion": "bends HC(NH₂)₂ groups"}, {"frequency_cm-1": 767, "symmetry": "Bu (⊥ b)", "relative_intensity": 18, "raman_active": false, "kinetic_energy": "H 82%", "motion": "bends HC(NH₂)₂ groups"}, {"frequency_cm-1": 776, "symmetry": "Ag", "relative_intensity": null, "raman_active": true, "kinetic_energy": "H 46%, O 39%"}, {"frequency_cm-1": 784, "symmetry": "Bg", "relative_intensity": null, "raman_active": true, "kinetic_energy": "O 56%, H 23%, C 18%", "motion": "bends HCO₂ groups"}, {"frequency_cm-1": 789, "symmetry": "Au (∥ b)", "relative_intensity": 0, "raman_active": false, "kinetic_energy": "O 66%, C 19%", "motion": "bends HCO₂ groups"}, {"frequency_cm-1": 790, "symmetry": "Ag", "relative_intensity": null, "raman_active": true, "kinetic_energy": "O 68%, C 20%", "motion": "bends HCO₂ groups"}, {"frequency_cm-1": 791, "symmetry": "Bu (⊥ b)", "relative_intensity": 6, "raman_active": false, "kinetic_energy": "O 74%, C 23%", "motion": "bends HCO₂ groups"}, {"frequency_cm-1": 794, "symmetry": "Au (∥ b)", "relative_intensity": 5, "raman_active": false, "kinetic_energy": "O 72%, C 21%", "motion": "bends HCO₂ groups"}, {"frequency_cm-1": 798, "symmetry": "Ag", "relative_intensity": null, "raman_active": true, "kinetic_energy": "H 53%, O 32%", "motion": "bends HC(NH₂)₂ groups"}, {"frequency_cm-1": 811, "symmetry": "Bg", "relative_intensity": null, "raman_active": true, "kinetic_energy": "H 60%, O 20%", "motion": "bends HC(NH₂)₂ groups"}, {"frequency_cm-1": 823, "symmetry": "Au (∥ b)", "relative_intensity": 0, "raman_active": false, "kinetic_energy": "H 86%", "motion": "bends HC(NH₂)₂ groups"}, {"frequency_cm-1": 839, "symmetry": "Ag", "relative_intensity": null, "raman_active": true, "kinetic_energy": "H 82%", "motion": "bends HC(NH₂)₂ groups"}, {"frequency_cm-1": 887, "symmetry": "Bu (⊥ b)", "relative_intensity": 0, "raman_active": false, "kinetic_energy": "H 74%, C 22%", "motion": "bends HC(NH₂)₂ groups"}, {"frequency_cm-1": 901, "symmetry": "Bg", "relative_intensity": null, "raman_active": true, "kinetic_energy": "H 76%, C 20%", "motion": "bends HC(NH₂)₂ groups"}, {"frequency_cm-1": 1054, "symmetry": "Bu (⊥ b)", "relative_intensity": 0, "raman_active": false, "kinetic_energy": "H 55%, C 38%", "motion": "bends HCO₂ groups"}, {"frequency_cm-1": 1055, "symmetry": "Bg", "relative_intensity": null, "raman_active": true, "kinetic_energy": "H 56%, C 38%", "motion": "bends HCO₂ groups"}, {"frequency_cm-1": 1056, "symmetry": "Au (∥ b)", "relative_intensity": 0, "raman_active": false, "kinetic_energy": "H 55%, C 38%", "motion": "bends HCO₂ groups"}, {"frequency_cm-1": 1056, "symmetry": "Ag", "relative_intensity": null, "raman_active": true, "kinetic_energy": "H 55%, C 39%", "motion": "bends HCO₂ groups"}, {"frequency_cm-1": 1059, "symmetry": "Bg", "relative_intensity": null, "raman_active": true, "kinetic_energy": "H 56%, C 38%", "motion": "bends HCO₂ groups"}, {"frequency_cm-1": 1060, "symmetry": "Bu (⊥ b)", "relative_intensity": 0, "raman_active": false, "kinetic_energy": "H 56%, C 38%", "motion": "bends HCO₂ groups"}, {"frequency_cm-1": 1106, "symmetry": "Bu (⊥ b)", "relative_intensity": 1, "raman_active": false, "kinetic_energy": "H 89%", "motion": "bends HC(NH₂)₂ groups"}, {"frequency_cm-1": 1111, "symmetry": "Bg", "relative_intensity": null, "raman_active": true, "kinetic_energy": "H 90%", "motion": "bends HC(NH₂)₂ groups"}, {"frequency_cm-1": 1130, "symmetry": "Bu (⊥ b)", "relative_intensity": 0, "raman_active": false, "kinetic_energy": "H 92%", "motion": "bends HC(NH₂)₂ groups"}, {"frequency_cm-1": 1130, "symmetry": "Bg", "relative_intensity": null, "raman_active": true, "kinetic_energy": "H 92%", "motion": "bends HC(NH₂)₂ groups"}, {"frequency_cm-1": 1167, "symmetry": "Ag", "relative_intensity": null, "raman_active": true, "kinetic_energy": "H 52%, N 44%", "motion": "bends HC(NH₂)₂ groups"}, {"frequency_cm-1": 1168, "symmetry": "Au (∥ b)", "relative_intensity": 0, "raman_active": false, "kinetic_energy": "H 52%, N 44%", "motion": "bends HC(NH₂)₂ groups"}, {"frequency_cm-1": 1341, "symmetry": "Bu (⊥ b)", "relative_intensity": 7, "raman_active": false, "kinetic_energy": "H 79%, N 18%", "motion": "bends HC(NH₂)₂ groups"}, {"frequency_cm-1": 1342, "symmetry": "Bg", "relative_intensity": null, "raman_active": true, "kinetic_energy": "H 78%, N 18%", "motion": "bends HC(NH₂)₂ groups"}, {"frequency_cm-1": 1373, "symmetry": "Au (∥ b)", "relative_intensity": 26, "raman_active": false, "kinetic_energy": "O 47%, C 34%, H 19%", "motion": "stretches C–O symmetrically"}, {"frequency_cm-1": 1374, "symmetry": "Ag", "relative_intensity": null, "raman_active": true, "kinetic_energy": "O 46%, C 32%, H 22%", "motion": "stretches C–O symmetrically"}, {"frequency_cm-1": 1378, "symmetry": "Bu (⊥ b)", "relative_intensity": 6, "raman_active": false, "kinetic_energy": "O 51%, C 37%", "motion": "stretches C–O symmetrically"}, {"frequency_cm-1": 1379, "symmetry": "Au (∥ b)", "relative_intensity": 0, "raman_active": false, "kinetic_energy": "O 54%, C 41%", "motion": "stretches C–O symmetrically"}, {"frequency_cm-1": 1380, "symmetry": "Ag", "relative_intensity": null, "raman_active": true, "kinetic_energy": "O 52%, C 39%", "motion": "stretches C–O symmetrically"}, {"frequency_cm-1": 1383, "symmetry": "Bg", "relative_intensity": null, "raman_active": true, "kinetic_energy": "O 46%, C 33%, H 21%", "motion": "stretches C–O symmetrically"}, {"frequency_cm-1": 1389, "symmetry": "Ag", "relative_intensity": null, "raman_active": true, "kinetic_energy": "H 60%, O 26%", "motion": "bends HCO₂ groups"}, {"frequency_cm-1": 1391, "symmetry": "Bu (⊥ b)", "relative_intensity": 9, "raman_active": false, "kinetic_energy": "H 79%, O 16%", "motion": "bends HCO₂ groups"}, {"frequency_cm-1": 1393, "symmetry": "Bg", "relative_intensity": null, "raman_active": true, "kinetic_energy": "H 72%, O 19%", "motion": "bends HCO₂ groups"}, {"frequency_cm-1": 1394, "symmetry": "Au (∥ b)", "relative_intensity": 0, "raman_active": false, "kinetic_energy": "H 69%, O 20%", "motion": "bends HCO₂ groups"}, {"frequency_cm-1": 1405, "symmetry": "Bg", "relative_intensity": null, "raman_active": true, "kinetic_energy": "H 86%", "motion": "bends HCO₂ groups"}, {"frequency_cm-1": 1406, "symmetry": "Bu (⊥ b)", "relative_intensity": 7, "raman_active": false, "kinetic_energy": "H 84%", "motion": "bends HCO₂ groups"}, {"frequency_cm-1": 1454, "symmetry": "Ag", "relative_intensity": null, "raman_active": true, "kinetic_energy": "C 38%, H 37%, N 23%"}, {"frequency_cm-1": 1457, "symmetry": "Au (∥ b)", "relative_intensity": 0, "raman_active": false, "kinetic_energy": "H 38%, C 37%, N 23%"}, {"frequency_cm-1": 1577, "symmetry": "Bg", "relative_intensity": null, "raman_active": true, "kinetic_energy": "C 65%, O 19%, H 15%", "motion": "stretches C–O antisymmetrically"}, {"frequency_cm-1": 1585, "symmetry": "Bu (⊥ b)", "relative_intensity": 17, "raman_active": false, "kinetic_energy": "C 61%, O 20%, H 19%", "motion": "stretches C–O antisymmetrically"}, {"frequency_cm-1": 1592, "symmetry": "Ag", "relative_intensity": null, "raman_active": true, "kinetic_energy": "C 65%, O 20%", "motion": "stretches C–O antisymmetrically"}, {"frequency_cm-1": 1603, "symmetry": "Bu (⊥ b)", "relative_intensity": 47, "raman_active": false, "kinetic_energy": "C 68%, O 22%", "motion": "stretches C–O antisymmetrically"}, {"frequency_cm-1": 1611, "symmetry": "Au (∥ b)", "relative_intensity": 58, "raman_active": false, "kinetic_energy": "C 64%, O 22%", "motion": "stretches C–O antisymmetrically"}, {"frequency_cm-1": 1612, "symmetry": "Bg", "relative_intensity": null, "raman_active": true, "kinetic_energy": "H 64%, C 30%", "motion": "bends HC(NH₂)₂ groups"}, {"frequency_cm-1": 1626, "symmetry": "Bu (⊥ b)", "relative_intensity": 4, "raman_active": false, "kinetic_energy": "H 63%, C 32%", "motion": "bends HC(NH₂)₂ groups"}, {"frequency_cm-1": 1678, "symmetry": "Bg", "relative_intensity": null, "raman_active": true, "kinetic_energy": "C 63%, O 24%", "motion": "stretches C–O antisymmetrically"}, {"frequency_cm-1": 1696, "symmetry": "Ag", "relative_intensity": null, "raman_active": true, "kinetic_energy": "H 84%", "motion": "bends HC(NH₂)₂ groups"}, {"frequency_cm-1": 1703, "symmetry": "Au (∥ b)", "relative_intensity": 5, "raman_active": false, "kinetic_energy": "H 82%", "motion": "bends HC(NH₂)₂ groups"}, {"frequency_cm-1": 1745, "symmetry": "Bu (⊥ b)", "relative_intensity": 32, "raman_active": false, "kinetic_energy": "C 43%, H 29%, N 28%", "motion": "stretches C–N antisymmetrically"}, {"frequency_cm-1": 1751, "symmetry": "Bg", "relative_intensity": null, "raman_active": true, "kinetic_energy": "C 45%, N 28%, H 26%", "motion": "stretches C–N antisymmetrically"}, {"frequency_cm-1": 2978, "symmetry": "Ag", "relative_intensity": null, "raman_active": true, "kinetic_energy": "H 93%", "motion": "stretches C–H"}, {"frequency_cm-1": 2980, "symmetry": "Bu (⊥ b)", "relative_intensity": 9, "raman_active": false, "kinetic_energy": "H 93%", "motion": "stretches C–H"}, {"frequency_cm-1": 2981, "symmetry": "Au (∥ b)", "relative_intensity": 7, "raman_active": false, "kinetic_energy": "H 92%", "motion": "stretches C–H"}, {"frequency_cm-1": 2983, "symmetry": "Au (∥ b)", "relative_intensity": 1, "raman_active": false, "kinetic_energy": "H 92%", "motion": "stretches C–H"}, {"frequency_cm-1": 2983, "symmetry": "Ag", "relative_intensity": null, "raman_active": true, "kinetic_energy": "H 92%", "motion": "stretches C–H"}, {"frequency_cm-1": 2983, "symmetry": "Bg", "relative_intensity": null, "raman_active": true, "kinetic_energy": "H 92%", "motion": "stretches C–H"}, {"frequency_cm-1": 3173, "symmetry": "Ag", "relative_intensity": null, "raman_active": true, "kinetic_energy": "H 91%", "motion": "stretches C–H"}, {"frequency_cm-1": 3174, "symmetry": "Au (∥ b)", "relative_intensity": 0, "raman_active": false, "kinetic_energy": "H 91%", "motion": "stretches C–H"}, {"frequency_cm-1": 3189, "symmetry": "Bg", "relative_intensity": null, "raman_active": true, "kinetic_energy": "H 96%", "motion": "stretches N–H symmetrically"}, {"frequency_cm-1": 3193, "symmetry": "Bu (⊥ b)", "relative_intensity": 77, "raman_active": false, "kinetic_energy": "H 96%", "motion": "stretches N–H symmetrically"}, {"frequency_cm-1": 3252, "symmetry": "Ag", "relative_intensity": null, "raman_active": true, "kinetic_energy": "H 95%", "motion": "stretches N–H symmetrically"}, {"frequency_cm-1": 3264, "symmetry": "Au (∥ b)", "relative_intensity": 0, "raman_active": false, "kinetic_energy": "H 95%", "motion": "stretches N–H symmetrically"}, {"frequency_cm-1": 3326, "symmetry": "Bg", "relative_intensity": null, "raman_active": true, "kinetic_energy": "H 89%", "motion": "stretches N–H antisymmetrically"}, {"frequency_cm-1": 3327, "symmetry": "Bu (⊥ b)", "relative_intensity": 31, "raman_active": false, "kinetic_energy": "H 90%", "motion": "stretches N–H antisymmetrically"}, {"frequency_cm-1": 3336, "symmetry": "Ag", "relative_intensity": null, "raman_active": true, "kinetic_energy": "H 90%", "motion": "stretches N–H antisymmetrically"}, {"frequency_cm-1": 3341, "symmetry": "Au (∥ b)", "relative_intensity": 100, "raman_active": false, "kinetic_energy": "H 90%", "motion": "stretches N–H antisymmetrically"}]}, "structure": {"cell": {"a": 12.72, "b": 8.755, "c": 8.089, "beta": 115}, "sites": [["N", "8f", 0.0704, 0.2085, 0.3978], ["H", "4e", 0, 0.4031, 0.25], ["H", "4e", 0, 0.6897, 0.25], ["H", "8f", 0.076, 0.0917, 0.3972], ["H", "8f", 0.1215, 0.2693, 0.512], ["H", "8f", 0.2476, 0.0671, 0.6738], ["Mn", "4c", 0.25, 0.25, 0], ["C", "4e", 0, 0.279, 0.25], ["C", "4e", 0, 0.8156, 0.25], ["C", "8f", 0.2092, 0.4928, 0.7062], ["O", "8f", 0.09, 0.1176, 0.86], ["O", "8f", 0.1639, 0.4461, 0.0517], ["O", "8f", 0.2078, 0.3513, 0.7343]], "relaxed_in": "r²SCAN+U+rVV10 (U = 1.7 eV on Mn)", "starting_structure": "a measured one from the Crystallography Open Database"}, "ground_state": {"method": "r²SCAN+U+rVV10", "program": "dft", "energy_above_hull_meV_per_atom": 125, "magnetic_order": "antiferromagnetic"}, "notes_on_the_results": {"notes": ["The Born charges, as means over directions and each element's atoms, are −1.08 for N, 0.29 for H, 2.47 for Mn, 1.48 for C and −1.43 for O. A line's dipole needn't follow from the mean Born charges, since their principal values run from −1.86 to −0.51 for N, from −0.27 to 1.33 for H, from 0.26 to 3.26 for C and from −2.59 to −0.57 for O.", "The remaining notes are on the crystal's structure and ground state.", "Its volume ends 6% smaller than in the measured structure from which it began.", "In rougher runs, whose k-points may differ, another magnetic order lies only 2.1 meV per Mn above the one that is given, and has a gap in r²SCAN+U+rVV10 that is about 0.3 eV narrower."]}, "run_times": {"this_property": ["r²SCAN+U+rVV10 finite-difference Γ-point phonons with their ground state (42 atoms, 24 k-points, spin-polarised): 18 min on 16 vCPUs (AMD EPYC).", "r²SCAN+U+rVV10 single point with Berry-phase polarisation, 64 runs (42 atoms, 3×3×3 k-mesh, spin-polarised): 9 to 36 s each on 16 vCPUs, summing to 17 min.", "HSE06 single point (42 atoms, 9 k-points, spin-polarised): 31 s on 16 vCPUs (AMD EPYC).", "HSE06 DFPT permittivity and Born charges with their ground state (42 atoms, 9 k-points, further k-points of its own for the field's response, spin-polarised): 7.4 min on 32 vCPUs (Intel Xeon).", "Together these used 14 vCPU-hours."]}}